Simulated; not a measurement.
{"step": "SiH3N(CH3)2* → N(CH3)2* + SiH3*", "covered_by": "CO*, 9 in the cell, or 7.8 a nm²", "face": "NiSi₂(111)", "about": "Part of a network of reactions for the thermal atomic layer deposition of NiSi2 on itself. The slab was cut from the crystal at rev-vdW-DF2's lattice (a = 5.437 Å), and is 10.9 Å thick, with its lowest 50% of atoms held and Si outermost. In rev-vdW-DF2 it had the lowest surface energy of 18 endings of 9 low-index faces that aren't polar, each in its smallest cell, at chemical potentials midway between those of the film's equilibria with its two neighbouring solids. In rev-vdW-DF2's tests of this slab with Cl, CO and an adatom, a finer k-mesh than the energies' moved an energy of adsorption by up to 0.02 eV (2.5%), a wider cell (where the site was the same) by 0.009 eV (1.1%), and more held layers by 0.01 eV (1.2%), where the percentages are of those energies' mean size.", "method": "Plane-wave PAW DFT in our DFT code. rev-vdW-DF2 made the structures and vibrations, from starts that learned potentials proposed, and r²SCAN+rVV10, optB88-vdW and RPBE are single points on those structures. optB88-vdW is close kin to rev-vdW-DF2, so their agreement shows little. RPBE has no dispersion, so it binds large fragments too weakly, to the slab and to each other. A star marks what is adsorbed. Energies are electronic, with no zero-point energy unless they say so. PET-MAD ran with D3 dispersion. The slab is Ni36Si72, with its lowest 54 atoms held, in a cell of 1.15 nm² by 30 Å, with a dipole correction. Its k-mesh is 2×2 shifted for structures and 3×3 shifted for energies, which are extrapolated from a Gaussian smearing of 0.2 eV. Each energy had a search for lower electronic states. rev-vdW-DF2's also tested for a magnet, and the other methods have spin only where it found one. In a bond or a structure the slab's atoms are marked (s) and the layer's (l), and z is from the slab's highest atom under the layer alone. Atoms count as bonded within 1.22 times the sum of their covalent radii plus 0.1 Å, and hollows of different stacking aren't told apart. Wavenumbers are with the slab held still, so by the reduced mass the stretch of a bond to one of its atoms is too low, by up to about half where that atom is much the lighter. The layer is held still too, so the stretch of a heavy atom's bond to one of its light atoms can be several times too low. The layer's copies are spectators, and whatever the equation names is added to them. Every structure has that same count, which stay whole on the slab but are arranged anew, and its energy is taken against the layer alone, as its own search arranged it, which needn't be the lowest way. What is added can squeeze the spectators into the rest of a small cell, which can cost more than on a wide face at this coverage. Only a metal atom that is added, bare or in a complex, may bond to spectators, and not if one of its ligands is their like. Any other bond to one counts as another species, and so as another step. Whether such a layer would form, or last at a process's temperature, isn't tested here. Each reactant and product is at its lowest found, in a cell of its own with the whole layer. But SiH3N(CH3)2* was sought by landing the free molecule, so a lower form may lie behind a barrier. A path may pass through such a form, and the values still count from the given one.", "the_layer_alone_in_rev-vdW-DF2": {"copies_by_their_bonds": {"C to 1 Si": 5, "C to 1 Ni and 1 Si": 4}}, "search": "The learned potential PET-MAD began 18 scans and 40 guesses with the bonds half made, tried tops in 80 further arrangements of the spectators, and refined the lowest.", "known_errors": ["Against 15 barriers of small molecules on Ru, Rh, Ir and NiAl, derived from measurements (three are those of functionals that match molecular beams, one of them RPBE), the mean absolute error was 0.41 eV (46% of the mean size) in rev-vdW-DF2, 0.50 (55%) in r²SCAN+rVV10, 0.35 (39%) in optB88-vdW and 0.16 (18%) in RPBE. On average rev-vdW-DF2 put the 7 from the gas 0.56 eV (77%) too low, the 5 splittings on the surface 0.29 eV (31%) too low and the 3 recombinations 0.28 eV (22%) too high. In rev-vdW-DF2, 29 differences between them of over 0.2 eV (0.87 on average) were 58% off, and 86% had the right sign. So rev-vdW-DF2 missed our pass mark (0.2 eV and 25%, with differences under 50% off and 85% right in sign). RPBE met it. Trends between faces are barely tested. No measured case had a halogen, a precursor or a large ligand, or was on Mo or a silicide.", "That check is of clean faces. Among spectators only two values were checked, water's binding among O on Ru and CO's barrier to burning among O on Rh (with 0.44 of a layer, against the measured 0.5), and the mean absolute error was 0.18 eV (20% of the mean size) in rev-vdW-DF2, 0.33 (37%) in r²SCAN+rVV10, 0.18 (21%) in optB88-vdW and 0.27 (30%) in RPBE. These are too few for a pass.", "A lower arrangement may exist. A fragment that is no step's reactant has seldom had such a start.", "Of 161 random states and tops on covered faces, a search twice as long from another seed found one lower by over 0.1 eV for 29 (18%), by 1.12 eV at most, and only a higher one for 25. It found one for 1 of the 2 that had none.", "In 14 random cases with no spin in the narrower cells, VASP's r²SCAN+rVV10 gave the saddles' heights over their two ends within 0.008 eV of this program's on average (1.0% of their mean size), and 0.04 eV at worst."], "outcome": "Its barrier is unknown, which doesn't show that the step is slow. At the top that was found, a spectator had reacted or been pushed off, or an atom of the slab had left its site. That may mean that the layer leaves it no room or reacts with it, or only that the search failed.", "doubts": ["Some of these results are doubtful; see the notes after them."], "notes_on_the_results": {"doubts": ["SiH3N(CH3)2*, with the layer, moves an atom of the slab by about 0.76 Å, so it doesn't simply lie on the face as that was cut.", "In rev-vdW-DF2 2 of 6 starts of SiH3N(CH3)2* didn't stay as they were. The lowest of those bonded to a spectator, or changed or pushed off one, 0.73 eV below the given state, which may be short-lived."]}, "run_times": ["a search for a fragment's layers with the learned potential PET-MAD (144 atoms): 4,482 s on 16 vCPUs (AMD EPYC).", "anneals by molecular dynamics, and relaxations with a learned potential, and not DFT (126 atoms): 130 s on one shared H100.", "relaxations with a learned potential, and not DFT (126 atoms): 2 s on one shared H100.", "rev-vdW-DF2 relaxation of a slab in our DFT code, 4 runs (126 atoms): 281 to 413 s each on 16 vCPUs (AMD EPYC).", "rev-vdW-DF2 single point on a slab in our DFT code, with a search for lower electronic states, 3 runs (126 to 139 atoms): 56 to 538 s each on 16 vCPUs (AMD EPYC, Intel Xeon).", "a search for a fragment's poses with the learned potential PET-MAD (121 atoms): 1,033 s on 16 vCPUs (AMD EPYC).", "a search for a step's saddles with the learned potential PET-MAD, 2 runs (121 to 139 atoms): 2,678 to 2,920 s each on 16 vCPUs (AMD EPYC).", "a search for a fragment's poses among spectators with the learned potential PET-MAD (139 atoms): 1,222 s on 16 vCPUs (AMD EPYC).", "rev-vdW-DF2 search for a saddle and its ends in our DFT code, with the learned potential PET-MAD choosing the steps (139 atoms): 2,512 s on 16 vCPUs (Intel Xeon).", "r²SCAN+rVV10 single point on a slab in our DFT code, with a search for lower electronic states, 2 runs (126 to 139 atoms): 286 to 310 s each on 16 vCPUs (AMD EPYC, Intel Xeon).", "optB88-vdW single point on a slab in our DFT code, with a search for lower electronic states, 2 runs (126 to 139 atoms): 57 to 97 s each on 16 vCPUs (AMD EPYC).", "RPBE single point on a slab in our DFT code, with a search for lower electronic states, 2 runs (126 to 139 atoms): 78 to 151 s each on 16 vCPUs (AMD EPYC, Intel Xeon).", "rev-vdW-DF2 force constants of an adsorbate by finite differences in our DFT code, 3 runs (139 atoms): 725 to 1,228 s each on 16 vCPUs (Intel Xeon)."]}